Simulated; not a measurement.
{"formula": "PbTe2", "space_group": "Pa-3", "property": "spin–orbit splittings at the band edges", "method": {"name": "r²SCAN with spin–orbit coupling", "program": "dft", "known_error": "In our tests on 11 semiconductors with no atom heavier than tellurium, r²SCAN's split-off energies were typically 5% under the measured ones (in Carrier and Wei, arXiv:cond-mat/0403409), while its gaps are usually too narrow, and its spin splittings have had only one test against measurement (Sakano et al., arXiv:1205.3005)."}, "notes": ["The bands, and so the gap, were made self-consistent with spin–orbit coupling, with no atom moved.", "The remaining notes are on the crystal's structure and ground state.", "Without spin–orbit coupling, the gap in r²SCAN+rVV10 of a compound of Pb, Bi or Po can be far wider than the real one, as it is in PbTe and Bi₂Te₃.", "With spin–orbit coupling a gap in r²SCAN+rVV10 is usually too narrow, so it needn't be nearer the real one than the gap without."], "structure": {"cell": {"a": 7.683}, "sites": [["Pb", "4a", 0, 0, 0], ["Te", "8c", 0.3964, 0.3964, 0.3964]], "relaxed_in": "r²SCAN+rVV10", "starting_structure": "a calculated one from the Alexandria database"}, "values": {"r²SCAN_gap_without_the_coupling_eV": 0.38, "r²SCAN_gap_with_the_coupling_eV": 0.0}, "ground_state": {"method": "r²SCAN+rVV10", "program": "dft", "energy_above_hull_meV_per_atom": 69, "magnetic_order": "none"}, "notes_on_the_results": {"notes": ["With the coupling any gap is under 0.05 eV in this functional, so there are no band edges to tell of.", "The remaining notes are on the crystal's structure and ground state.", "Another structure of this formula, one built by analogy with a form of PbSe₂, in space group I4/mcm, lies 19 meV per atom below the crystal.", "Spin–orbit coupling takes the ground state's density of states at the Fermi level from 0.00 to 0.04 per eV per atom."]}, "run_times": {"this_property": ["r²SCAN single point, 2 runs (12 atoms): 8 s (3×3×3 k-mesh) and 11 s (5×5×5 k-mesh) on 4 vCPUs (AMD EPYC).", "r²SCAN single point with band energies, 2 runs (12 atoms, 54 k-points): 12 s (bands at 9 k-points) and 23 s (bands at 32 k-points) on 4 vCPUs (AMD EPYC).", "r²SCAN+SOC single point with band energies (12 atoms, 32 k-points, with a search for the band edges over many further k-points): 16 s on 16 vCPUs (AMD EPYC).", "Together these used 7.9 vCPU-minutes."]}}